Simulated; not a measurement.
{"material": "ScP on 3C-SiC(001)", "family": "contacts to silicon carbide", "design": {"semiconductor": "3C-SiC", "face": "(001)", "contact": "ScP"}, "name": "ScP on 3C-SiC(001)", "semiconductor": "3C-SiC", "semiconductor_face": "(001)", "contact": "ScP", "contact_structure": "relaxed from COD 2310238", "contact_space_group": "Fm-3m", "spin": "none, so any magnetic order is left out", "terminating_element": null, "segregated_element": null, "method": "Periodic cells of alternating semiconductor and contact, each with two interfaces and its own orientation of the contact, which takes the strain. The learned potential PET-MAD chose each cell's endings and arrangement. Our DFT code then relaxed all but the semiconductor's middle in r²SCAN (PAW, 480 eV). A barrier joins r²SCAN's Fermi level to the bulk's HSE06 band edges through the electrostatic potential in that middle, with spin–orbit coupling in the valence edge. It and the interface energy are means of the cell's two interfaces. The interface energy is against the bulk semiconductor and the strained contact, whose strain energy is the learned potential's, at the chemical potentials given, which are in the middle of any range that is left free, and against the pure element for any added atoms. That with no reservoir has each cell at the potentials that favour it least, of those that the two crystals allow. A relaxation has settled once its forces are under 0.12 eV/Å and the next step promises under 0.03 eV, or once they are under 0.35 eV/Å and two steps have gained under 0.03 eV.", "check_against_measurements": {"summary": "This method failed its comparison with measurements on such contacts. Against 8 published barriers of cleanly laid or reacted contacts on bare 6H-SiC, it was 0.39 eV off (root mean square), and 0.18 eV too high on average. Seven more, on oxygen-covered 3C-SiC, were 0.71 eV too low. Over all 15, the difference between two contacts was 0.51 eV off, which is worse than the 0.41 eV of predicting none, and had the right sign in only 12 of 23 pairs that differ by 0.2 eV or more. Most compounds, and interface energies, are unchecked. The calculated gaps are 0.11 to 0.14 eV under the measured ones in Hara's thesis (Kyoto University). So these values are this method's, and aren't known to be a real contact's.", "properties": {}}, "notes": ["every interface is clean and at 0 K; the search lets the outer 3 to 4 Å of each crystal mix, which for a reactive metal can take up most or all of the contact, as that may be only 11 Å thick", "the search is short and can miss the lowest arrangement, and the barriers have no image lowering or band bending", "the k-mesh is shifted to leave out the zone's centre, so states at a band's very edge aren't sampled; a negative barrier means that the Fermi level lies in the band, and its size is rough", "VASP supplied the band edges' small steps from the k-mesh to the true extrema, and the spin–orbit shift"], "electron_barrier_eV": 0.55, "hole_barrier_eV": 1.67, "hse06_band_gap_eV": 2.22, "interface_energy_J_per_m2": 2.11, "interface_energy_with_no_reservoir_J_per_m2": 3.21, "values_are": "means over the cells", "cells_without_a_result": 0, "barrier_standard_error_eV": 0.32, "barrier_standard_error_is": "from these cells' scatter", "chemical_potentials_against_the_elements_eV": {"Si": -0.36, "C": -0.36, "Sc": -1.71, "P": -1.71}, "cells": [{"contact_face": "(111)", "contact_strains_percent": [-1.8, -5.5], "area_angstrom2": 56.9, "formula": "C57P20Sc25Si60", "electron_barrier_eV": 0.87, "hole_barrier_eV": 1.35, "interface_energy_J_per_m2": 1.93, "rough_electron_barriers_at_the_semiconductors_upper_and_lower_faces_from_the_field_in_its_middle_eV": [1.39, 0.36], "k_mesh": [6, 4, 1], "largest_force_eV_per_angstrom": 0.063, "relaxation_settled": true, "thickest_mixed_layer_angstrom": 0.0, "contact_atoms": 45, "contact_atoms_over_3.6_angstrom_from_the_semiconductors": 30, "structure_from_the_learned_potential": {"lattice_angstrom": [[-6.157, 0.0, 0.0], [-3.079, -9.236, 0.0], [0.187, 1.83, 36.8]], "species": ["Sc", "Sc", "Sc", "Sc", "Sc", "P", "P", "P", "P", "P", "Sc", "Sc", "Sc", "Sc", "Sc", "Si", "Si", "Si", "Si", "Si", "Si", "C", "C", "C", "C", "C", "C", "Si", "Si", "Si", "Si", "Si", "Si", "C", "C", "C", "C", "C", "C", "Si", "Si", "Si", "Si", "Si", "Si", "C", "C", "C", "C", "C", "C", "Si", "Si", "Si", "Si", "Si", "Si", "C", "C", "C", "C", "C", "C", "Si", "Si", "Si", "Si", "Si", "Si", "C", "C", "C", "C", "C", "C", "Si", "Si", "Si", "Si", "Si", "Si", "C", "C", "C", "C", "C", "C", "Si", "Si", "Si", "Si", "Si", "Si", "C", "C", "C", "C", "C", "C", "Si", "Si", "Si", "Si", "Si", "Si", "C", "C", "C", "C", "C", "C", "Si", "Si", "Si", "Si", "Si", "Si", "C", "C", "C", "C", "C", "C", "Si", "Si", "Si", "Si", "Si", "Si", "C", "C", "C", "Sc", "Sc", "Sc", "Sc", "Sc", "P", "P", "P", "P", "P", "Sc", "Sc", "Sc", "Sc", "Sc", "P", "P", "P", "P", "P", "Sc", "Sc", "Sc", "Sc", "Sc", "P", "P", "P", "P", "P"], "cartesian_positions_angstrom": [[-4.276, -4.602, -15.705], [-4.28, -8.312, -15.692], [-4.281, -0.892, -15.693], [-7.347, -6.438, -15.677], [-1.192, -2.766, -15.678], [-2.259, -4.602, -14.099], [-8.392, -8.247, -14.094], [-2.234, -0.957, -14.094], [-5.24, -6.469, -14.072], [-5.241, -2.733, -14.074], [-6.29, -4.601, -12.746], [-6.294, -0.875, -12.646], [-6.294, -8.327, -12.65], [-3.183, -6.403, -12.404], [-3.183, -2.803, -12.41], [-4.838, -4.612, -10.406], [-4.825, -1.472, -10.373], [-4.824, -7.755, -10.375], [-7.485, -4.614, -10.337], [-1.352, -1.54, -10.333], [-7.512, -7.688, -10.331], [-4.618, -6.165, -9.309], [-4.62, -3.06, -9.307], [-7.686, -6.149, -9.252], [-1.53, -3.078, -9.253], [-7.708, -9.217, -9.224], [-1.551, -0.009, -9.226], [-3.085, -6.153, -8.199], [-3.085, -3.075, -8.2], [-6.145, -3.067, -8.162], [-6.144, -6.16, -8.163], [-3.087, -9.212, -8.15], [-3.086, -0.016, -8.151], [-3.084, -4.614, -7.107], [-6.147, -4.614, -7.085], [-3.085, -7.674, -7.08], [-3.085, -1.554, -7.08], [-6.154, -1.531, -7.076], [-6.156, -7.697, -7.077], [-1.542, -4.616, -6.001], [-4.611, -4.616, -5.991], [-7.699, -7.688, -5.99], [-1.542, -1.544, -5.99], [-4.618, -1.54, -5.984], [-4.618, -7.692, -5.984], [-1.54, -3.081, -4.904], [-1.54, -0.001, -4.902], [-4.618, -3.08, -4.899], [-4.618, 0.004, -4.902], [-7.697, -6.151, -4.904], [-4.618, -6.153, -4.899], [-6.157, -6.157, -3.81], [-6.157, -3.079, -3.81], [-3.079, -6.157, -3.81], [-3.079, -3.079, -3.81], [-3.079, 0.0, -3.81], [0.0, 0.0, -3.81], [-6.157, -4.618, -2.721], [-6.157, -1.539, -2.721], [-3.079, -4.618, -2.721], [-3.079, -1.539, -2.721], [-6.157, -7.696, -2.721], [-3.079, -7.696, -2.721], [-4.618, -7.696, -1.633], [-4.618, -4.618, -1.633], [-7.696, -7.696, -1.633], [-1.539, -4.618, -1.633], [-1.539, -1.539, -1.633], [-4.618, -1.539, -1.633], [-4.618, -6.157, -0.544], [-4.618, -3.079, -0.544], [-7.696, -6.157, -0.544], [-1.539, -3.079, -0.544], [-1.539, 0.0, -0.544], [-4.618, 0.0, -0.544], [-3.079, -9.236, 0.544], [-3.079, -6.157, 0.544], [-6.157, -9.236, 0.544], [-6.157, -6.157, 0.544], [-6.157, -3.079, 0.544], [-3.079, -3.079, 0.544], [-3.079, -7.696, 1.633], [-3.079, -4.618, 1.633], [-6.157, -7.696, 1.633], [-6.157, -4.618, 1.633], [-6.157, -1.539, 1.633], [-3.079, -1.539, 1.633], [-4.618, -1.539, 2.721], [-7.696, -7.696, 2.721], [-1.539, -1.539, 2.721], [-4.618, -7.696, 2.721], [-4.618, -4.618, 2.721], [-1.539, -4.618, 2.721], [-7.696, -9.236, 3.81], [-7.696, -6.157, 3.81], [-4.618, -9.236, 3.81], [-4.618, -6.157, 3.81], [-4.618, -3.079, 3.81], [-1.539, -3.079, 3.81], [-3.078, -3.099, 4.911], [-6.156, -9.238, 4.895], [-6.157, -3.092, 4.901], [-3.078, -9.237, 4.895], [-3.078, -6.14, 4.911], [-6.157, -6.148, 4.901], [-3.078, -1.557, 5.966], [-3.077, -7.682, 5.965], [-6.158, -1.554, 5.967], [-6.157, -7.686, 5.967], [-6.157, -4.62, 6.019], [-3.081, -4.62, 6.06], [-1.539, -1.554, 7.047], [-4.614, -7.678, 7.046], [-7.696, -7.69, 7.047], [-4.615, -1.566, 7.047], [-7.666, -4.621, 7.154], [-4.651, -4.621, 7.168], [-4.613, -9.227, 8.066], [-4.613, -0.016, 8.067], [-1.517, -3.045, 8.218], [-7.672, -6.197, 8.218], [-4.631, -3.045, 8.225], [-4.629, -6.198, 8.224], [-3.068, 0.002, 9.138], [-9.224, -9.246, 9.14], [-3.056, -3.051, 9.314], [-3.053, -6.193, 9.315], [-6.166, -6.539, 9.368], [-6.17, -2.708, 9.375], [-3.073, -7.852, 10.377], [-3.075, -1.389, 10.377], [-3.101, -4.621, 10.439], [-1.198, -0.879, 11.608], [-7.357, -8.361, 11.609], [-7.331, -4.619, 11.632], [-4.115, -6.39, 11.756], [-4.115, -2.849, 11.757], [-5.24, -8.304, 13.203], [-5.241, -0.934, 13.204], [-8.23, -6.462, 13.267], [-2.073, -2.776, 13.268], [-5.251, -4.619, 13.292], [-3.148, -8.323, 14.798], [-3.146, -0.917, 14.8], [-3.129, -4.62, 14.836], [-6.204, -6.476, 14.842], [-6.204, -2.763, 14.842], [-4.135, -2.767, 16.401], [-1.078, -0.917, 16.396], [-7.235, -8.322, 16.395], [-4.135, -6.473, 16.402], [-7.222, -4.619, 16.417], [-8.229, -6.47, 17.976], [-5.145, -4.62, 17.971], [-2.074, -2.771, 17.976], [-5.155, -0.926, 17.968], [-5.159, -8.313, 17.968], [-3.08, -4.624, 19.56], [-6.162, -2.773, 19.547], [-3.083, -0.92, 19.556], [-3.089, -8.321, 19.551], [-6.163, -6.461, 19.552]]}, "structure_relaxed_in_r2scan": {"lattice_angstrom": [[-6.157, 0.0, 0.0], [-3.079, -9.236, 0.0], [0.184, 1.834, 36.783]], "species": ["Sc", "Sc", "Sc", "Sc", "Sc", "P", "P", "P", "P", "P", "Sc", "Sc", "Sc", "Sc", "Sc", "Si", "Si", "Si", "Si", "Si", "Si", "C", "C", "C", "C", "C", "C", "Si", "Si", "Si", "Si", "Si", "Si", "C", "C", "C", "C", "C", "C", "Si", "Si", "Si", "Si", "Si", "Si", "C", "C", "C", "C", "C", "C", "Si", "Si", "Si", "Si", "Si", "Si", "C", "C", "C", "C", "C", "C", "Si", "Si", "Si", "Si", "Si", "Si", "C", "C", "C", "C", "C", "C", "Si", "Si", "Si", "Si", "Si", "Si", "C", "C", "C", "C", "C", "C", "Si", "Si", "Si", "Si", "Si", "Si", "C", "C", "C", "C", "C", "C", "Si", "Si", "Si", "Si", "Si", "Si", "C", "C", "C", "C", "C", "C", "Si", "Si", "Si", "Si", "Si", "Si", "C", "C", "C", "C", "C", "C", "Si", "Si", "Si", "Si", "Si", "Si", "C", "C", "C", "Sc", "Sc", "Sc", "Sc", "Sc", "P", "P", "P", "P", "P", "Sc", "Sc", "Sc", "Sc", "Sc", "P", "P", "P", "P", "P", "Sc", "Sc", "Sc", "Sc", "Sc", "P", "P", "P", "P", "P"], "cartesian_positions_angstrom": [[-4.257, -4.603, -15.706], [-4.259, -8.318, -15.702], [-4.26, -0.892, -15.699], [-7.327, -6.441, -15.683], [-1.174, -2.767, -15.689], [-2.222, -4.603, -14.086], [-8.362, -8.254, -14.074], [-2.202, -0.951, -14.074], [-5.222, -6.47, -14.043], [-5.226, -2.734, -14.04], [-6.266, -4.604, -12.73], [-6.272, -0.868, -12.641], [-6.271, -8.332, -12.652], [-3.158, -6.407, -12.444], [-3.158, -2.798, -12.453], [-4.761, -4.616, -10.403], [-4.752, -1.49, -10.382], [-4.763, -7.746, -10.382], [-7.57, -4.618, -10.352], [-1.433, -1.565, -10.353], [-7.58, -7.671, -10.352], [-4.619, -6.167, -9.302], [-4.62, -3.068, -9.299], [-7.692, -6.147, -9.25], [-1.535, -3.089, -9.25], [-7.706, -9.217, -9.253], [-1.549, -0.019, -9.254], [-3.085, -6.156, -8.188], [-3.085, -3.081, -8.188], [-6.15, -3.075, -8.165], [-6.15, -6.16, -8.166], [-3.087, -9.221, -8.168], [-3.087, -0.014, -8.167], [-3.086, -4.618, -7.098], [-6.148, -4.618, -7.085], [-3.085, -7.686, -7.086], [-3.085, -1.55, -7.086], [-6.156, -1.534, -7.086], [-6.155, -7.7, -7.086], [-1.542, -4.618, -5.997], [-4.614, -4.618, -5.988], [-7.699, -7.694, -5.992], [-1.542, -1.542, -5.992], [-4.619, -1.54, -5.988], [-4.619, -7.695, -5.988], [-1.54, -3.08, -4.908], [-1.54, -0.002, -4.906], [-4.618, -3.079, -4.903], [-4.618, 0.002, -4.906], [-7.697, -6.155, -4.908], [-4.618, -6.157, -4.903], [-6.157, -6.157, -3.81], [-6.157, -3.079, -3.81], [-3.079, -6.157, -3.81], [-3.079, -3.079, -3.81], [-3.079, 0.0, -3.81], [0.0, 0.0, -3.81], [-6.157, -4.618, -2.721], [-6.157, -1.539, -2.721], [-3.079, -4.618, -2.721], [-3.079, -1.539, -2.721], [-6.157, -7.696, -2.721], [-3.079, -7.696, -2.721], [-4.618, -7.696, -1.633], [-4.618, -4.618, -1.633], [-7.696, -7.696, -1.633], [-1.539, -4.618, -1.633], [-1.539, -1.539, -1.633], [-4.618, -1.539, -1.633], [-4.618, -6.157, -0.544], [-4.618, -3.079, -0.544], [-7.696, -6.157, -0.544], [-1.539, -3.079, -0.544], [-1.539, 0.0, -0.544], [-4.618, 0.0, -0.544], [-3.079, -9.236, 0.544], [-3.079, -6.157, 0.544], [-6.157, -9.236, 0.544], [-6.157, -6.157, 0.544], [-6.157, -3.079, 0.544], [-3.079, -3.079, 0.544], [-3.079, -7.696, 1.633], [-3.079, -4.618, 1.633], [-6.157, -7.696, 1.633], [-6.157, -4.618, 1.633], [-6.157, -1.539, 1.633], [-3.079, -1.539, 1.633], [-4.618, -1.539, 2.721], [-7.696, -7.696, 2.721], [-1.539, -1.539, 2.721], [-4.618, -7.696, 2.721], [-4.618, -4.618, 2.721], [-1.539, -4.618, 2.721], [-7.696, -9.236, 3.81], [-7.696, -6.157, 3.81], [-4.618, -9.236, 3.81], [-4.618, -6.157, 3.81], [-4.618, -3.079, 3.81], [-1.539, -3.079, 3.81], [-3.079, -3.096, 4.914], [-6.158, -9.235, 4.897], [-6.158, -3.09, 4.904], [-3.079, -9.237, 4.897], [-3.079, -6.141, 4.914], [-6.158, -6.146, 4.904], [-3.079, -1.552, 5.966], [-3.079, -7.684, 5.966], [-6.16, -1.552, 5.968], [-6.16, -7.683, 5.969], [-6.159, -4.618, 6.02], [-3.083, -4.618, 6.058], [-1.543, -1.547, 7.05], [-4.617, -7.674, 7.048], [-7.7, -7.69, 7.051], [-4.617, -1.563, 7.048], [-7.669, -4.618, 7.155], [-4.653, -4.618, 7.171], [-4.616, -9.221, 8.067], [-4.616, -0.016, 8.068], [-1.523, -3.039, 8.213], [-7.679, -6.197, 8.215], [-4.633, -3.036, 8.228], [-4.633, -6.2, 8.229], [-3.071, 0.012, 9.136], [-9.229, -9.25, 9.136], [-3.059, -3.045, 9.295], [-3.06, -6.191, 9.295], [-6.17, -6.521, 9.38], [-6.172, -2.715, 9.378], [-3.051, -7.844, 10.37], [-3.05, -1.394, 10.37], [-3.096, -4.618, 10.428], [-1.192, -0.884, 11.594], [-7.35, -8.355, 11.595], [-7.297, -4.62, 11.612], [-4.074, -6.392, 11.744], [-4.072, -2.847, 11.745], [-5.215, -8.301, 13.201], [-5.215, -0.937, 13.2], [-8.202, -6.46, 13.264], [-2.043, -2.778, 13.265], [-5.219, -4.62, 13.29], [-3.123, -8.322, 14.789], [-3.123, -0.918, 14.79], [-3.107, -4.621, 14.824], [-6.175, -6.472, 14.818], [-6.174, -2.767, 14.819], [-4.11, -2.766, 16.403], [-1.055, -0.917, 16.393], [-7.211, -8.321, 16.395], [-4.112, -6.47, 16.402], [-7.2, -4.619, 16.419], [-8.211, -6.467, 17.955], [-5.132, -4.62, 17.958], [-2.054, -2.771, 17.956], [-5.139, -0.926, 17.951], [-5.14, -8.314, 17.95], [-3.062, -4.623, 19.566], [-6.142, -2.768, 19.548], [-3.066, -0.918, 19.561], [-3.068, -8.319, 19.551], [-6.144, -6.459, 19.552]]}}, {"contact_face": "(110)", "contact_strains_percent": [0.3, -5.5], "area_angstrom2": 56.9, "formula": "C60P20Sc22Si67", "electron_barrier_eV": 0.23, "hole_barrier_eV": 1.99, "interface_energy_J_per_m2": 2.3, "rough_electron_barriers_at_the_semiconductors_upper_and_lower_faces_from_the_field_in_its_middle_eV": [0.05, 0.41], "k_mesh": [4, 4, 1], "largest_force_eV_per_angstrom": 0.047, "relaxation_settled": true, "thickest_mixed_layer_angstrom": 0.0, "contact_atoms": 42, "contact_atoms_over_3.6_angstrom_from_the_semiconductors": 28, "structure_from_the_learned_potential": {"lattice_angstrom": [[6.157, 0.0, 0.0], [0.0, 9.236, 0.0], [-2.032, -0.012, 37.61]], "species": ["P", "P", "Sc", "Sc", "P", "Sc", "Sc", "Sc", "Sc", "P", "P", "Si", "Si", "Si", "Si", "Si", "Si", "Si", "C", "C", "C", "C", "C", "C", "Si", "Si", "Si", "Si", "Si", "Si", "C", "C", "C", "C", "C", "C", "Si", "Si", "Si", "Si", "Si", "Si", "C", "C", "C", "C", "C", "C", "Si", "Si", "Si", "Si", "Si", "Si", "C", "C", "C", "C", "C", "C", "Si", "Si", "Si", "Si", "Si", "Si", "C", "C", "C", "C", "C", "C", "Si", "Si", "Si", "Si", "Si", "Si", "C", "C", "C", "C", "C", "C", "Si", "Si", "Si", "Si", "Si", "Si", "C", "C", "C", "C", "C", "C", "Si", "Si", "Si", "Si", "Si", "Si", "C", "C", "C", "C", "C", "C", "Si", "Si", "Si", "Si", "Si", "Si", "C", "C", "C", "C", "C", "C", "Si", "Si", "Si", "Si", "Si", "Si", "C", "C", "C", "C", "C", "C", "Si", "Si", "Si", "Si", "Si", "Si", "Sc", "P", "P", "P", "Sc", "Sc", "Sc", "P", "P", "Sc", "Sc", "Sc", "P", "Sc", "P", "Sc", "P", "Sc", "P", "Sc", "P", "Sc", "P", "Sc", "P", "Sc", "P", "Sc", "P", "Sc", "P"], "cartesian_positions_angstrom": [[4.112, 4.633, -14.406], [2.043, 7.693, -14.405], [4.078, 9.233, -14.313], [2.076, 3.095, -14.311], [0.0, 1.544, -14.318], [-0.001, 6.164, -14.314], [5.151, 3.174, -12.586], [0.999, 9.149, -12.585], [3.074, 6.162, -12.588], [5.116, 7.693, -12.368], [1.029, 4.633, -12.363], [3.076, 1.546, -12.06], [4.28, 4.652, -10.358], [1.873, 7.672, -10.358], [4.786, 1.512, -10.346], [1.374, 1.576, -10.345], [4.299, 7.67, -10.274], [1.855, 4.655, -10.271], [4.611, 3.075, -9.283], [1.544, 0.014, -9.282], [1.526, 3.099, -9.272], [4.627, 9.226, -9.273], [4.621, 6.152, -9.237], [1.535, 6.173, -9.236], [6.156, 6.162, -8.181], [6.142, 3.109, -8.18], [0.013, 9.213, -8.18], [3.079, 3.064, -8.174], [3.077, 0.023, -8.173], [3.079, 6.162, -8.131], [-0.001, 1.543, -7.109], [-0.001, 7.696, -7.083], [6.155, 4.627, -7.083], [3.078, 1.543, -7.079], [3.078, 4.605, -7.079], [3.078, 7.717, -7.078], [1.534, 1.542, -5.993], [4.623, 1.541, -5.994], [1.536, 4.616, -5.987], [4.619, 4.618, -5.986], [4.62, 7.703, -5.986], [1.537, 7.701, -5.986], [1.537, 3.078, -4.902], [1.54, 6.159, -4.903], [1.537, 0.004, -4.903], [4.62, 3.078, -4.903], [4.617, 6.16, -4.903], [4.62, 0.005, -4.902], [3.079, 0.0, -3.81], [3.079, 3.079, -3.81], [3.079, 6.157, -3.81], [6.157, 0.0, -3.81], [6.157, 3.079, -3.81], [6.157, 6.157, -3.81], [3.079, 1.539, -2.721], [3.079, 4.618, -2.721], [3.079, 7.696, -2.721], [6.157, 1.539, -2.721], [6.157, 4.618, -2.721], [6.157, 7.696, -2.721], [4.618, 7.696, -1.633], [4.618, 1.539, -1.633], [4.618, 4.618, -1.633], [1.539, 7.696, -1.633], [1.539, 1.539, -1.633], [1.539, 4.618, -1.633], [4.618, 0.0, -0.544], [4.618, 3.079, -0.544], [4.618, 6.157, -0.544], [1.539, 0.0, -0.544], [1.539, 3.079, -0.544], [1.539, 6.157, -0.544], [0.0, 6.157, 0.544], [0.0, 0.0, 0.544], [0.0, 3.079, 0.544], [3.079, 6.157, 0.544], [3.079, 0.0, 0.544], [3.079, 3.079, 0.544], [0.0, 7.696, 1.633], [0.0, 1.539, 1.633], [0.0, 4.618, 1.633], [3.079, 7.696, 1.633], [3.079, 1.539, 1.633], [3.079, 4.618, 1.633], [1.539, 4.618, 2.721], [1.539, 7.696, 2.721], [1.539, 1.539, 2.721], [4.618, 4.618, 2.721], [4.618, 7.696, 2.721], [4.618, 1.539, 2.721], [1.539, 6.157, 3.81], [1.539, 0.0, 3.81], [1.539, 3.079, 3.81], [4.618, 6.157, 3.81], [4.618, 0.0, 3.81], [4.618, 3.079, 3.81], [3.079, 3.076, 4.891], [3.079, 6.15, 4.897], [3.079, 0.003, 4.897], [6.158, 3.076, 4.893], [6.157, 6.147, 4.897], [6.158, 0.006, 4.897], [6.157, 7.694, 5.975], [3.078, 7.694, 5.982], [3.076, 1.551, 5.995], [3.08, 4.602, 5.994], [6.156, 1.552, 5.999], [0.001, 4.6, 5.999], [1.535, 7.693, 7.055], [4.622, 7.692, 7.054], [4.613, 1.55, 7.083], [1.545, 4.598, 7.083], [1.541, 1.554, 7.085], [4.617, 4.595, 7.085], [1.528, 0.008, 8.139], [4.629, 6.141, 8.138], [1.546, 6.14, 8.141], [4.61, 0.008, 8.141], [4.608, 3.067, 8.241], [1.552, 3.081, 8.242], [3.088, 6.172, 9.205], [3.07, 9.211, 9.205], [6.144, 9.226, 9.215], [0.012, 6.155, 9.215], [6.159, 3.073, 9.303], [3.081, 3.073, 9.381], [6.155, 7.691, 10.238], [3.076, 7.692, 10.278], [3.129, 4.691, 10.394], [3.033, 1.454, 10.396], [6.146, 1.498, 10.435], [0.014, 4.648, 10.435], [1.527, 7.713, 11.376], [4.62, 7.667, 11.382], [1.548, 0.906, 11.437], [4.614, 5.238, 11.44], [1.64, 4.995, 11.484], [4.523, 1.152, 11.485], [0.009, 3.072, 12.212], [1.164, 1.398, 13.658], [5.026, 4.75, 13.662], [3.102, 7.686, 13.699], [3.094, 3.074, 13.771], [5.085, 9.207, 13.882], [1.109, 6.175, 13.884], [4.12, 1.557, 15.644], [2.071, 4.588, 15.645], [2.101, 9.176, 15.657], [4.093, 6.204, 15.66], [0.016, 3.075, 15.654], [0.019, 7.691, 15.674], [1.045, 6.145, 17.571], [3.097, 7.691, 17.591], [3.098, 3.072, 17.561], [5.151, 4.61, 17.532], [5.149, 9.236, 17.567], [1.046, 1.535, 17.528], [4.129, 6.144, 19.477], [0.014, 7.695, 19.449], [0.022, 3.071, 19.462], [2.078, 4.603, 19.45], [2.063, 9.238, 19.474], [4.124, 1.535, 19.452], [1.046, 6.153, 21.319], [3.093, 7.699, 21.396], [3.107, 3.063, 21.337], [5.16, 4.602, 21.395], [5.142, 9.239, 21.336], [1.044, 1.536, 21.397]]}, "structure_relaxed_in_r2scan": {"lattice_angstrom": [[6.157, 0.0, 0.0], [0.0, 9.236, 0.0], [-2.038, -0.005, 37.621]], "species": ["P", "P", "Sc", "Sc", "P", "Sc", "Sc", "Sc", "Sc", "P", "P", "Si", "Si", "Si", "Si", "Si", "Si", "Si", "C", "C", "C", "C", "C", "C", "Si", "Si", "Si", "Si", "Si", "Si", "C", "C", "C", "C", "C", "C", "Si", "Si", "Si", "Si", "Si", "Si", "C", "C", "C", "C", "C", "C", "Si", "Si", "Si", "Si", "Si", "Si", "C", "C", "C", "C", "C", "C", "Si", "Si", "Si", "Si", "Si", "Si", "C", "C", "C", "C", "C", "C", "Si", "Si", "Si", "Si", "Si", "Si", "C", "C", "C", "C", "C", "C", "Si", "Si", "Si", "Si", "Si", "Si", "C", "C", "C", "C", "C", "C", "Si", "Si", "Si", "Si", "Si", "Si", "C", "C", "C", "C", "C", "C", "Si", "Si", "Si", "Si", "Si", "Si", "C", "C", "C", "C", "C", "C", "Si", "Si", "Si", "Si", "Si", "Si", "C", "C", "C", "C", "C", "C", "Si", "Si", "Si", "Si", "Si", "Si", "Sc", "P", "P", "P", "Sc", "Sc", "Sc", "P", "P", "Sc", "Sc", "Sc", "P", "Sc", "P", "Sc", "P", "Sc", "P", "Sc", "P", "Sc", "P", "Sc", "P", "Sc", "P", "Sc", "P", "Sc", "P"], "cartesian_positions_angstrom": [[4.108, 4.645, -14.418], [2.048, 7.673, -14.419], [4.081, 9.224, -14.376], [2.074, 3.095, -14.374], [-0.0, 1.542, -14.335], [-0.0, 6.158, -14.4], [5.162, 3.204, -12.637], [0.993, 9.114, -12.637], [3.078, 6.159, -12.605], [5.107, 7.687, -12.413], [1.047, 4.633, -12.412], [3.078, 1.542, -12.078], [4.32, 4.609, -10.371], [1.836, 7.708, -10.371], [4.749, 1.524, -10.334], [1.407, 1.557, -10.334], [4.313, 7.67, -10.295], [1.843, 4.646, -10.295], [4.596, 3.059, -9.249], [1.56, 0.022, -9.248], [1.527, 3.092, -9.273], [4.629, 9.224, -9.273], [4.624, 6.141, -9.266], [1.532, 6.176, -9.266], [6.157, 6.158, -8.204], [6.139, 3.105, -8.176], [0.017, 9.21, -8.176], [3.073, 3.058, -8.158], [3.084, 0.023, -8.158], [3.078, 6.158, -8.16], [-0.0, 1.54, -7.099], [-0.001, 7.687, -7.085], [6.158, 4.629, -7.085], [3.078, 1.54, -7.059], [3.077, 4.611, -7.08], [3.08, 7.705, -7.08], [1.532, 1.538, -5.988], [4.624, 1.542, -5.988], [1.537, 4.618, -5.991], [4.619, 4.619, -5.992], [4.62, 7.697, -5.991], [1.538, 7.696, -5.991], [1.537, 3.078, -4.9], [1.54, 6.157, -4.9], [1.535, -0.001, -4.899], [4.622, 3.081, -4.899], [4.617, 6.158, -4.9], [4.62, 0.001, -4.9], [3.079, 0.0, -3.81], [3.079, 3.079, -3.81], [3.079, 6.157, -3.81], [6.157, 0.0, -3.81], [6.157, 3.079, -3.81], [6.157, 6.157, -3.81], [3.079, 1.539, -2.721], [3.079, 4.618, -2.721], [3.079, 7.696, -2.721], [6.157, 1.539, -2.721], [6.157, 4.618, -2.721], [6.157, 7.696, -2.721], [4.618, 7.696, -1.633], [4.618, 1.539, -1.633], [4.618, 4.618, -1.633], [1.539, 7.696, -1.633], [1.539, 1.539, -1.633], [1.539, 4.618, -1.633], [4.618, 0.0, -0.544], [4.618, 3.079, -0.544], [4.618, 6.157, -0.544], [1.539, 0.0, -0.544], [1.539, 3.079, -0.544], [1.539, 6.157, -0.544], [0.0, 6.157, 0.544], [0.0, 0.0, 0.544], [0.0, 3.079, 0.544], [3.079, 6.157, 0.544], [3.079, 0.0, 0.544], [3.079, 3.079, 0.544], [0.0, 7.696, 1.633], [0.0, 1.539, 1.633], [0.0, 4.618, 1.633], [3.079, 7.696, 1.633], [3.079, 1.539, 1.633], [3.079, 4.618, 1.633], [1.539, 4.618, 2.721], [1.539, 7.696, 2.721], [1.539, 1.539, 2.721], [4.618, 4.618, 2.721], [4.618, 7.696, 2.721], [4.618, 1.539, 2.721], [1.539, 6.157, 3.81], [1.539, 0.0, 3.81], [1.539, 3.079, 3.81], [4.618, 6.157, 3.81], [4.618, 0.0, 3.81], [4.618, 3.079, 3.81], [3.079, 3.078, 4.894], [3.079, 6.152, 4.901], [3.078, 0.005, 4.901], [6.157, 3.078, 4.897], [6.157, 6.15, 4.901], [6.158, 0.006, 4.901], [6.158, 7.696, 5.981], [3.08, 7.696, 5.986], [3.077, 1.553, 5.994], [3.082, 4.603, 5.994], [6.156, 1.553, 6.0], [0.002, 4.603, 6.0], [1.536, 7.696, 7.066], [4.623, 7.695, 7.066], [4.612, 1.554, 7.088], [1.547, 4.602, 7.088], [1.542, 1.554, 7.091], [4.617, 4.6, 7.091], [1.529, 0.01, 8.144], [4.631, 6.145, 8.144], [1.553, 6.142, 8.145], [4.607, 0.013, 8.145], [4.61, 3.072, 8.237], [1.551, 3.083, 8.236], [3.093, 6.181, 9.222], [3.066, 9.209, 9.222], [6.141, 9.223, 9.222], [0.019, 6.167, 9.222], [6.16, 3.077, 9.308], [3.081, 3.077, 9.379], [6.156, 7.695, 10.233], [3.078, 7.695, 10.294], [3.138, 4.69, 10.398], [3.026, 1.464, 10.399], [6.132, 1.508, 10.43], [0.03, 4.646, 10.43], [1.511, 7.734, 11.407], [4.643, 7.656, 11.405], [1.531, 0.918, 11.435], [4.633, 5.237, 11.435], [1.653, 4.998, 11.51], [4.512, 1.152, 11.51], [0.005, 3.076, 12.202], [1.16, 1.401, 13.648], [5.014, 4.755, 13.647], [3.093, 7.692, 13.653], [3.088, 3.077, 13.83], [5.102, 9.18, 13.871], [1.079, 6.209, 13.87], [4.125, 1.551, 15.627], [2.056, 4.601, 15.628], [2.103, 9.179, 15.682], [4.081, 6.209, 15.684], [0.012, 3.076, 15.703], [0.013, 7.694, 15.677], [1.035, 6.155, 17.567], [3.091, 7.694, 17.575], [3.092, 3.075, 17.559], [5.14, 4.62, 17.513], [5.148, 9.235, 17.566], [1.044, 1.532, 17.51], [4.12, 6.151, 19.452], [0.008, 7.7, 19.443], [0.014, 3.073, 19.441], [2.072, 4.605, 19.437], [2.063, 9.238, 19.453], [4.118, 1.54, 19.444], [1.04, 6.154, 21.286], [3.082, 7.7, 21.368], [3.096, 3.073, 21.31], [5.157, 4.605, 21.366], [5.142, 9.235, 21.31], [1.038, 1.54, 21.374]]}}], "notes_on_the_results": {"notes": ["the search could add or remove atoms at the chemical potentials given, as if from a reservoir, and the interface energy includes what that gained; had the two crystals been their only source, with pure elements left over, the same cells would give 3.21 J/m², or less if those elements reacted in turn"]}, "run_times": ["structure search with the learned potential PET-MAD, 3 runs (162 to 212 atoms): 996 to 1,086 s each on 16 vCPUs (AMD EPYC).", "r²SCAN relaxation in our DFT code, 2 runs (162 to 169 atoms): 78 to 136 s each on 16 vCPUs (AMD EPYC).", "r²SCAN single point in our DFT code (162 atoms): 398 s on 16 vCPUs (AMD EPYC).", "r²SCAN single point in our DFT code (169 atoms): 142 s on 16 vCPUs (AMD EPYC)."]}